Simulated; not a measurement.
{"formula": "EuCu", "space_group": "Pnma", "property": "electric field gradients and quadrupole couplings", "method": {"name": "r²SCAN", "program": "dft", "known_error": "In our tests on 74 crystals, none a known magnet or with a U, 83 quadrupole couplings lay typically 10% from the measured ones, but small ones can be far off, and in four salts with nearly degenerate d orbitals Fe's Mössbauer splittings were mostly 1.6 to 3 times too large."}, "notes": ["The gradients are for atoms at rest. Vzz is the tensor's principal value of largest size. A coupling is the size of eQVzz/h, for the isotope's tabulated quadrupole moment Q (Stone, IAEA, INDC(NDS)-0833, 2021).", "Spin–orbit coupling is left out, which can move the gradients at and beside Eu. In our tests it moved some heavy elements' by next to nothing, and Bi's in Bi₂Se₃ by over half.", "We haven't compared a gradient at Eu with measurement, so the known error doesn't cover it.", "The gradients are those of the magnetic state, whose order, uneven filling of the orbitals or slight distortion can give a site a gradient or an asymmetry that the structure's symmetry forbids. Where it makes a site's atoms differ, the largest is given. An NQR line leaves out the hyperfine field of that order, which would split it.", "The remaining notes are on the crystal's structure and ground state.", "r²SCAN puts Eu's filled 4f levels too high, which narrows the gap of a compound of divalent Eu or closes it, and its volume can be 5% too small.", "r²SCAN can choose the wrong magnetic order in a metal."], "caution": "Some of these results are doubtful; see the notes after them.", "structure": {"cell": {"a": 7.844, "b": 4.307, "c": 5.871}, "sites": [["Eu", "4c", 0.1783, 0.25, 0.1222], ["Cu", "4c", 0.0293, 0.25, 0.5995]], "relaxed_in": "r²SCAN", "starting_structure": "a calculated one from the Materials Project"}, "values": {"sites": {"Eu": {"Vzz_1e21_V_per_m2": 7.18, "asymmetry": 0.96, "isotope": "151Eu", "quadrupole_coupling_size_MHz": 157, "highest_NQR_line_MHz": 41.7}, "Cu": {"Vzz_1e21_V_per_m2": -3.6, "asymmetry": 0.97, "Vzz_axis": "along b", "isotope": "63Cu", "quadrupole_coupling_size_MHz": 19.2, "highest_NQR_line_MHz": 11.0}}}, "ground_state": {"method": "r²SCAN", "program": "dft", "energy_above_hull_meV_per_atom": 0, "magnetic_order": "ferromagnetic"}, "notes_on_the_results": {"notes": ["By Löwdin's projections, Cu's d orbitals hold 9.75 electrons, and dxy + dx²−y² − (dxz + dyz)/2 − dz² is 0.00, with z along the axis of Vzz. These counts move charge from anions to cations, so they compare only between sites with like neighbours, and to about 0.03 electron. A positive imbalance makes Vzz more positive, but uneven p orbitals, which aren't counted, often outweigh it.", "At Eu, a coarser mesh of k-points may change the gradient by up to a quarter, or by 0.04 × 10²¹ V/m² where it is small.", "Where the asymmetry is near 1, Vzz's sign and axis say little."]}, "run_times": {"this_property": ["r²SCAN single point with electric field gradients, 2 runs (8 atoms, spin-polarised): 61 s (924 k-points) and 2.0 min (1,960 k-points) on 16 vCPUs (AMD EPYC).", "r²SCAN single point (8 atoms, 576 k-points, spin-polarised): 66 s on 16 vCPUs (AMD EPYC).", "Together these used 65 vCPU-minutes."]}}